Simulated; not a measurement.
{"formula": "Zr5AlSn2", "space_group": "I4/mcm", "property": "Raman spectrum", "method": {"name": "harmonic modes at Γ, from force constants by displacements in r²SCAN", "program": "The DFT code, with our own scripts for the modes and their symmetries", "known_error": "In our tests on 8 metals, half of 23 measured Raman lines were met within 2.1%, but three were 13 to 15% off."}, "notes": ["The lines' areas aren't calculated.", "Scattering by magnons is left out.", "The k-points can move a metal's low modes far: in our tests a denser mesh raised one by half in one metal, and made a large imaginary one real in another.", "The values leave out spin–orbit coupling."], "caution": "Some of these results are doubtful; see the notes after them.", "values": {"lines_allowed_by_symmetry": 15, "strongest_line_cm-1": null, "strongest_line_percent_of_area": null, "strongest_line_efficiency_1e-9_per_cm_per_sr": null, "total_efficiency_1e-9_per_cm_per_sr": null, "lines": [{"frequency_cm-1": 74, "symmetry": "B1g", "kinetic_energy_and_motion": "Sn 64%, Zr 36%"}, {"frequency_cm-1": 79, "symmetry": "Eg", "kinetic_energy_and_motion": "Sn 65%, Zr 35%"}, {"frequency_cm-1": 118, "symmetry": "Eg", "kinetic_energy_and_motion": "Zr 88%"}, {"frequency_cm-1": 121, "symmetry": "A1g", "kinetic_energy_and_motion": "Sn 53%, Zr 47%"}, {"frequency_cm-1": 131, "symmetry": "B2g", "kinetic_energy_and_motion": "Zr 64%, Sn 36%"}, {"frequency_cm-1": 139, "symmetry": "B1g", "kinetic_energy_and_motion": "Zr 100%"}, {"frequency_cm-1": 152, "symmetry": "Eg", "kinetic_energy_and_motion": "Zr 98%"}, {"frequency_cm-1": 153, "symmetry": "A1g", "kinetic_energy_and_motion": "Zr 97%"}, {"frequency_cm-1": 156, "symmetry": "B2g", "kinetic_energy_and_motion": "Zr 63%, Sn 37%"}, {"frequency_cm-1": 167, "symmetry": "Eg", "kinetic_energy_and_motion": "Zr 76%, Sn 22%"}, {"frequency_cm-1": 201, "symmetry": "B1g", "kinetic_energy_and_motion": "Zr 64%, Sn 36%"}, {"frequency_cm-1": 202, "symmetry": "B2g", "kinetic_energy_and_motion": "Zr 85%, Sn 15%"}, {"frequency_cm-1": 211, "symmetry": "A1g", "kinetic_energy_and_motion": "Zr 57%, Sn 43%"}, {"frequency_cm-1": 245, "symmetry": "B2g", "kinetic_energy_and_motion": "Zr 88%"}, {"frequency_cm-1": 301, "symmetry": "Eg", "kinetic_energy_and_motion": "Al 97%"}], "optical_modes_by_where_symmetry_allows_them": {"Raman": "3A1g + 3B1g + 4B2g + 5Eg", "infrared": "3A2u + 7Eu", "neither Raman nor infrared": "A1u + 4A2g + 2B1u + B2u"}}, "structure": {"cell": {"a": 11.233, "c": 5.538}, "sites": [["Zr", "4b", 0, 0.5, 0.25], ["Zr", "16k", 0.077, 0.2146, 0], ["Al", "4a", 0, 0, 0.25], ["Sn", "8h", 0.1637, 0.6637, 0]], "relaxed_in": "r²SCAN", "starting_structure": "a calculated one from the Materials Cloud three-dimensional crystals database, as copied in the data set Massive Atomic Diversity"}, "ground_state": {"method": "r²SCAN", "program": "dft", "energy_above_hull_meV_per_atom": 0, "magnetic_order": "ferromagnetic", "kind_of_order_is_decided_in_this_method": false}, "notes_on_the_results": {"notes": ["In r²SCAN the crystal has no gap, so any laser would be in resonance.", "The forces are far from proportional to the displacements, so these frequencies are rough.", "In its harmonic spectrum, by frozen waves, a mode at Γ or on the zone's boundary is too soft, beside the calculation's noise, to be sure of its frequency or that it's real.", "The remaining notes are on the crystal's structure and ground state.", "The magnetic order is undecided, since the lowest states are too close to rank with confidence. DFT often gives a metal weak moments that the real one lacks, so this one's may not be real."]}, "run_times": {"this_property": ["r²SCAN finite-difference Γ-point phonons with their ground state (16 atoms, 320 k-points, spin-polarised): 4.5 h on 16 vCPUs (AMD EPYC)."]}}